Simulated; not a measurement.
{"formula": "CaIn(BO3)2", "space_group": "R-3", "property": "Bader charges", "method": {"name": "r²SCAN, with Bader's analysis of the density", "program": "our DFT code", "known_error": "In our tests on over 100 crystals, our DFT code's and VASP's mean charges of an element differed by 0.01 e in the median, and by about 0.3 e at most, in perchlorates, where our DFT code's match a calculation with all the electrons."}, "notes": ["A Bader charge is not an oxidation state: in a salt it's usually smaller, and in an alloy it also counts how the atoms share the space.", "Our own script averages the atoms' charges, and gives any maximum of the density on a bond between two like atoms of a non-metal or metalloid to those atoms.", "Electrons between the atoms, as in an electride, count as an atom's unless the density has a maximum there.", "The remaining notes are on the crystal's structure and ground state.", "r²SCAN can give a metal moments that are too large, or that the real one lacks, and can choose the wrong order."], "caution": "The crystal's structure or ground state is in some doubt; see the notes after the results.", "values": {"mean_charges_e": {"Ca": 1.66, "In": 2.07, "B": 2.42, "O": -1.43}, "mean_basin_volumes_Å3": {"Ca": 11.9, "In": 11.4, "B": 1.5, "O": 14.9}}, "structure": {"cell": {"a": 4.917, "c": 16.561}, "sites": [["Ca", "3a", 0, 0, 0], ["In", "3b", 0, 0, 0.5], ["B", "6c", 0, 0, 0.2427], ["O", "18f", 0.0165, 0.2859, 0.2443]], "relaxed_in": "r²SCAN", "starting_structure": "a calculated one from the Alexandria database"}, "ground_state": {"method": "r²SCAN", "program": "our DFT code", "energy_above_hull_meV_per_atom": 107, "magnetic_order": "ferromagnetic", "kind_of_order_is_decided_in_this_method": false}, "notes_on_the_results": {"notes": ["The remaining notes are on the crystal's structure and ground state.", "The magnetic order is undecided, since a rougher run with opposed spins, which are slight within the atomic spheres, ended near or below parallel spins and wasn't followed up.", "The crystal's carriers and moments are those of holes in its anions' p bands. A functional without exact exchange spreads such holes too far, and so can a hybrid on the same symmetric structure. A real crystal would probably trap them, on single anions or in bonds between two, and not be a magnetic metal."]}, "run_times": {"this_property": ["Our DFT code, r²SCAN single point with Bader charges (10 atoms, 800 k-points, spin-polarised): 25 s on 16 vCPUs (AMD EPYC)."]}}